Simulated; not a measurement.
{"kind": "a ferroelectric domain wall in a random alloy", "material": "Al₀.₅₈₃Y₀.₄₁₇N", "phase": "wurtzite (P6₃mc), whose non-polar parent has flat hexagonal layers. That phase is assumed, and needn't be the stable one, nor switch in practice", "condition": "on its own relaxed lattice", "wall": "180° wall on (10-10), the zigzag inversion boundary IDB*", "method": "Plane-wave PAW DFT at 0 K, with no applied field and no zero-point energy, in the DFT code, whose builds are named with the runs below. The main method is r²SCAN+rVV10, on whose forces the structures were relaxed. The periodic cell has 216 sites and two walls, and is 27 Å long. It holds one random arrangement (number 1), with the guests spread evenly over the planes, and its lattice is the single domain's, relaxed in the host's shape. The wall's energy is the mean of four walls, from two cells in which the domains have changed places, so that the alloy's local preference for either domain cancels. One wall was then put at four places, 3.0 Å apart, which climbing elastic bands join, with the wall held flat, so that all the rows of atoms in one plane reverse together. A wall that moves row by row meets lower barriers. The learned potential PET-MAD proposed starts and steps. It relaxed 6 shaken copies of each single domain, 11 of each place of the wall and several starting paths for each band, and DFT tried the lowest. A copy of a single domain in which a row had reversed wasn't counted, though in a rich alloy one can be lower. The values in r²SCAN, PBEsol, LDA and HSE06 are single points on the main method's structures, stretched as each one's lattice of the pure host is, which tend to agree better than separate relaxations would. In a rich alloy the pure host's stretch leaves the other methods under stress. The DFT code's energies are on a shifted 2×2×1 k-mesh, at a cutoff of 540 eV (510 in HSE06). Its search for lower electronic states was on for each of those points, which were closed shells, without spin.", "numerical_checks": "One arrangement in a small cell is only a sample. Along one series of AlScN the wall's energy strayed from a smooth trend by up to about 20%. Barriers hold only for the cell that is named, since in AlN eight lone defects' effects on one changed by 100% of their mean size, on average, in a cell of twice the area.", "series": ["The 180° wall on (10-10), the zigzag inversion boundary IDB*, in AlN alloyed with Y, in arrangement 1, changing the share of its Al that is replaced", "The 180° wall on (10-10), the zigzag inversion boundary IDB*, in AlN with about 42% of its Al replaced, in arrangement 1, changing the guests"], "lab_check": "No measured barrier or binding energy was found, nor any directly measured wall energy, so those are unchecked. The main method met five of six marks on walls' structure and gap, which were set beforehand. At GaN's (10-10) wall one domain's Ga layers lie 7.5 pm along c from the other's N layers, against a measured 8 ± 1 (7% less), and the wall expands by 4.7 pm, against 0 ± 4, which is the miss (1.7% of the planes' spacing; Labat et al., doi:10.1021/acsnano.5b03857). That plane is lower than (11-20), as is seen. The gap there is unchanged within 0.4%, where luminescence suggests a fall of 0.55% (arXiv:1607.04036). That met its mark only barely, so small changes of a gap shouldn't be trusted. In GaN with 31% Sc, the steps between facing columns are 2% larger for the metals, and 15% smaller for N, than those imaged in a film that its authors modelled at that share (arXiv:2312.08645).", "doubts": ["Some of these results are doubtful; see the notes after them."], "wall_energy_mJ_per_m2": {"r²SCAN+rVV10": 98, "r²SCAN": 92, "PBEsol": 88, "LDA": 93, "HSE06": 87}, "mean_barrier_of_the_three_steps_in_both_directions_mJ_per_m2": {"r²SCAN+rVV10": 251, "r²SCAN": 250, "PBEsol": 228, "LDA": 240, "HSE06": 246}, "agreement": "The methods agree on the sign of the wall's energy, and span 11% of the largest value. The methods agree on the sign of the mean barrier to one step of the wall, and span 9% of the largest value.", "frame": "The wall lies in the xy plane, with the domain A above it and B below, and a step moves it upwards, so that B grows. From the non-polar parent, A's cations are shifted against its anions towards +x, and B's towards −x, and at a 90° wall both towards +z as well. A row is a line of atoms along x.", "steps": [{"band": 1, "cations_in_the_rows_that_reverse": {"Y": 5, "Al": 7}, "barrier_upwards_and_downwards_eV": {"r²SCAN+rVV10": [1.605, 2.119], "r²SCAN": [1.602, 2.067], "PBEsol": [1.534, 1.937], "LDA": [1.562, 2.035], "HSE06": [1.603, 2.026]}}, {"band": 2, "cations_in_the_rows_that_reverse": {"Al": 7, "Y": 5}, "barrier_upwards_and_downwards_eV": {"r²SCAN+rVV10": [2.043, 1.881], "r²SCAN": [2.064, 1.885], "PBEsol": [1.878, 1.692], "LDA": [1.928, 1.742], "HSE06": [2.034, 1.857]}}, {"band": 3, "cations_in_the_rows_that_reverse": {"Al": 7, "Y": 5}, "barrier_upwards_and_downwards_eV": {"r²SCAN+rVV10": [1.704, 0.647], "r²SCAN": [1.69, 0.658], "PBEsol": [1.468, 0.617], "LDA": [1.549, 0.641], "HSE06": [1.625, 0.637]}}], "in_r²SCAN+rVV10": {"lattice_Å": {"a": 3.41, "c": 5.195}, "shift_between_the_domains_as_a_share_of_the_pure_host's": 0.903, "wall's_area_in_the_cell_Å2": 106.3, "pure_host's_wall_energy_mJ_per_m2": 257, "bonds_and_charges": {"about": "An ion's neighbours are the counter-ions within 1.27 times the mean of its three shortest bonds.", "in_a_single_domain": {"Al": {"ions_by_number_of_neighbours": {"4": 63}, "shortest_mean_longest_bond_Å": [1.818, 1.938, 2.243], "least_and_most_Bader_charge": [2.44, 2.49]}, "N": {"least_and_most_Bader_charge": [-2.5, -1.85]}, "Y": {"ions_by_number_of_neighbours": {"4": 30, "5": 15}, "shortest_mean_longest_bond_Å": [2.138, 2.277, 2.891], "least_and_most_Bader_charge": [1.93, 2.01]}}, "within_2.9_Å_of_the_walls": {"Al": {"ions_by_number_of_neighbours": {"4": 28}, "shortest_mean_longest_bond_Å": [1.811, 1.929, 2.299], "least_and_most_Bader_charge": [2.44, 2.5]}, "N": {"least_and_most_Bader_charge": [-2.5, -1.86]}, "Y": {"ions_by_number_of_neighbours": {"4": 13, "5": 7}, "shortest_mean_longest_bond_Å": [2.131, 2.269, 2.765], "least_and_most_Bader_charge": [1.93, 2.02]}}}}, "gap_on_the_k-mesh,_which_misses_Γ,_in_a_single_domain_and_with_the_walls_eV": {"r²SCAN+rVV10": [3.21, 3.25], "HSE06": [4.01, 4.03]}, "structure_in_r²SCAN+rVV10": {"about": "The atoms within 2.9 Å of the plane where the domains were joined, in Å.", "cell": [[10.39, 0.0, 0.0], [0.0, 10.229, 0.0], [-0.212, 1.7, 26.506]], "atoms": ["Y -0.191 6.494 -2.000", "N 2.877 6.807 -1.856", "Al -0.366 -0.127 -1.994", "N 2.721 -0.486 -2.156", "Al -0.395 3.458 -1.963", "N 3.231 3.366 -2.294", "Al 4.914 6.674 -1.939", "N 7.988 6.438 -2.091", "Y 4.984 -0.095 -1.818", "N 8.102 0.127 -1.759", "Al 5.057 3.481 -2.021", "N 8.090 3.432 -1.979", "Al 2.193 8.349 -1.036", "N 0.130 8.559 -0.877", "Y 2.273 1.584 -1.497", "N 0.075 1.663 -1.632", "Y 2.621 4.894 -0.815", "N 0.270 4.697 -0.708", "Y 7.788 8.389 -0.867", "N 5.559 8.170 -1.042", "Al 7.561 1.817 -1.084", "N 5.667 1.970 -1.031", "Al 7.368 4.951 -1.089", "N 5.335 5.062 -0.991", "Al 0.355 8.401 1.055", "N 2.380 8.227 0.867", "Y -0.121 1.828 0.714", "N 2.057 1.822 0.651", "Al 0.380 5.089 1.164", "N 2.242 5.123 1.346", "Y 5.231 8.457 1.121", "N 7.489 8.704 1.343", "Al 5.685 1.865 0.846", "N 7.785 1.759 0.958", "Al 5.535 4.945 0.928", "N 7.439 4.813 0.805", "Y 2.576 10.290 1.773", "N -0.167 10.047 2.019", "Y 2.819 3.216 2.145", "N -0.329 3.633 2.099", "Al 2.888 6.691 1.981", "N -0.189 6.811 1.934", "Al 8.169 10.320 1.986", "N 4.795 10.618 1.555", "Al 8.158 3.447 1.937", "N 5.067 3.351 1.772", "Y 7.991 6.628 1.950", "N 4.904 6.410 2.011"]}, "notes_on_the_results": {"doubts": ["As those two cells relaxed, 1 of their 108 rows moved by over a third of a reversal, so the walls aren't all flat."]}, "run_times": ["r²SCAN+rVV10 relaxation of the unit cell, with starts or steps proposed by the learned potential PET-MAD, and its Berry phases (4 atoms): 26 s on 8 vCPUs (AMD EPYC).", "r²SCAN+rVV10 relaxations and elastic bands of a clean wall in the DFT code, with starts or steps proposed by the learned potential PET-MAD (36 atoms): 259 s on 8 vCPUs (AMD EPYC).", "r²SCAN+rVV10 single points, with a search for lower electronic states, 2 runs (36 to 216 atoms): 39 to 2,399 s each on 8 vCPUs (AMD EPYC).", "r²SCAN+rVV10 relaxations of the alloy's two single domains, in the DFT code, with starts or steps proposed by the learned potential PET-MAD (216 atoms): 618 s on 8 vCPUs (AMD EPYC).", "r²SCAN+rVV10 relaxations of the alloy with the wall at one place, in the DFT code, with starts or steps proposed by the learned potential PET-MAD, 5 runs (216 atoms): 292 to 369 s each on 8 vCPUs (AMD EPYC).", "r²SCAN+rVV10 elastic bands of one step of the wall, in the DFT code, with starts or steps proposed by the learned potential PET-MAD, 3 runs (216 atoms): 2,109 to 3,873 s each on 8 vCPUs (AMD EPYC).", "r²SCAN relaxation of the unit cell, with starts or steps proposed by the learned potential PET-MAD, and its Berry phases (4 atoms): 22 s on 8 vCPUs (AMD EPYC).", "r²SCAN single points, with a search for lower electronic states (216 atoms): 2,109 s on 8 vCPUs (AMD EPYC).", "PBEsol relaxation of the unit cell, with starts or steps proposed by the learned potential PET-MAD, and its Berry phases (4 atoms): 20 s on 8 vCPUs (AMD EPYC).", "PBEsol single points, with a search for lower electronic states (216 atoms): 483 s on 8 vCPUs (AMD EPYC).", "LDA relaxation of the unit cell, with starts or steps proposed by the learned potential PET-MAD, and its Berry phases (4 atoms): 17 s on 8 vCPUs (AMD EPYC).", "LDA single points, with a search for lower electronic states (216 atoms): 520 s on 8 vCPUs (AMD EPYC).", "HSE06 relaxation of the unit cell, with starts or steps proposed by the learned potential PET-MAD (4 atoms): 19 s on 8 vCPUs (AMD EPYC).", "HSE06 single points, with a search for lower electronic states (216 atoms): 191 s on one H100."]}